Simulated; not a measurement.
{"formula": "NaLaOsH6", "space_group": "F-43m", "property": "spin–orbit splittings at the band edges", "method": {"name": "r²SCAN with spin–orbit coupling", "program": "dft", "known_error": "In our tests on 11 semiconductors with no atom heavier than tellurium, r²SCAN's split-off energies were typically 5% under the measured ones (in Carrier and Wei, arXiv:cond-mat/0403409), while its gaps are usually too narrow, and its spin splittings have had only one test against measurement (Sakano et al., arXiv:1205.3005)."}, "notes": ["The bands, and so the gap, were made self-consistent with spin–orbit coupling, with no atom moved.", "Coordinates of k are in the reciprocal axes of the conventional cell.", "The remaining notes are on the crystal's structure and ground state.", "The gap in r²SCAN is typically 20 to 30% too narrow, by our tests.", "With spin–orbit coupling a gap in r²SCAN is usually too narrow, so it needn't be nearer the real one than the gap without."], "values": {"r²SCAN_gap_without_the_coupling_eV": 2.86, "r²SCAN_gap_with_the_coupling_eV": 2.63, "valence_top_at": "Γ", "conduction_bottom_at": "near k = (1, 0.04, 0)", "valence_split_off_energy_eV": 0.4, "valence_spin_splitting_meV": 0, "valence_spin_splitting_coefficient_α_eV_Å": "under 0.05", "conduction_spin_splitting_meV": 14, "conduction_spin_splitting_coefficient_α_eV_Å": 0.2}, "structure": {"cell": {"a": 7.326}, "sites": [["Na", "4a", 0, 0, 0], ["La", "4b", 0.5, 0.5, 0.5], ["Os", "4c", 0.25, 0.25, 0.25], ["H", "24g", 0.0159, 0.25, 0.25]], "relaxed_in": "r²SCAN", "starting_structure": "a calculated one, made by putting other elements into a structure from the Materials Project or the Crystallography Open Database and relaxing it with the learned potential PET-OMat"}, "ground_state": {"method": "r²SCAN", "program": "dft", "energy_above_hull_meV_per_atom": 0, "magnetic_order": "none"}, "notes_on_the_results": {"notes": ["Without the coupling, the valence edge at Γ is a threefold level. With it, the edge there is twofold, counting spins, and a fourfold level lies 395 meV lower, which is the split-off energy. The coupling has the reverse of its sign in p orbitals, so papers often give this energy a minus sign.", "Without the coupling, the conduction edge isn't a threefold level that lies clear of the other bands, so it gets no split-off energy.", "Spins at the valence edge: the band's two branches lie within 1 meV of each other. Near Γ they have no splitting that is linear in k, or one with a coefficient under 0.05 eV Å.", "Spins at the conduction edge: the band's two branches lie 14 meV apart. The edge lies 0.036 Å⁻¹ from X, where time reversal makes them meet, and 1.7 meV lower than the band there. Near X they part by 2αk, with a linear coefficient α of 0.20 eV Å across [1 0 0] and next to nothing along it. The spins turn the opposite way to k as k goes round the point, in Dresselhaus's pattern. Their component along any one axis makes up at most 50% of their squared length, with each direction of k weighted by its splitting squared. The points that are equivalent to it, or nearly, have other axes, and over them all the share is 33%. Rashba's pattern makes up 0% of the spins' squared length, with the same weights."]}, "run_times": {"this_property": ["r²SCAN+SOC single point with band energies (9 atoms, 5×5×5 k-mesh, with a search for the band edges over many further k-points): 5 s on 16 vCPUs (Intel Xeon)."]}}